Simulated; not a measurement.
{"formula": "C13H18O6", "space_group": "C2", "property": "electric field gradients and quadrupole couplings", "method": {"name": "r²SCAN+rVV10", "program": "dft", "known_error": "In our tests on 74 crystals, 83 quadrupole couplings of various elements lay typically 10% from the measured ones, and within 25% four times in five, though small ones can be far off."}, "notes": ["The gradients are for atoms at rest. Vzz is the tensor's principal value of largest size. A coupling is the size of eQVzz/h, for the isotope's tabulated quadrupole moment Q (Stone, IAEA, INDC(NDS)-0833, 2021). A site's number counts its element's sites in the structure's order.", "Our tests had no ²H. Where water or a CH₃, NH₃ or NH₄ group turns, a measured coupling is an average, and can be far smaller.", "The remaining notes are on the crystal's structure and ground state.", "In a crystal of molecules, the gap in r²SCAN+rVV10 was typically 35 to 45% narrower than by G₀W₀ in our tests."], "caution": "Some of these results are doubtful; see the notes after them.", "structure": {"cell": {"a": 14.413, "b": 12.285, "c": 7.146, "beta": 96.01}, "sites": [["C", "4c", -0.003, 0, 0.2447], ["C", "4c", 0.0182, 0.803, 0.2675], ["C", "4c", 0.0244, 0.4258, 0.7426], ["C", "4c", 0.0534, 0.9142, 0.2886], ["C", "4c", 0.1094, 0.6878, 0.8135], ["C", "4c", 0.1216, 0.1264, 0.2948], ["C", "4c", 0.1396, 0.2196, 0.015], ["C", "4c", 0.1533, 0.9283, 0.3707], ["C", "4c", 0.1695, 0.0453, 0.4273], ["C", "4c", 0.1801, 0.3923, 0.6903], ["C", "4c", 0.2199, 0.0828, 0.5815], ["C", "4c", 0.2199, 0.8907, 0.2272], ["C", "4c", 0.2293, 0.5202, 0.2617], ["H", "4c", 0.0137, 0.4351, 0.1352], ["H", "4c", 0.0073, 0.493, 0.6461], ["H", "4c", 0.0072, 0.3489, 0.6719], ["H", "4c", 0.0759, 0.9906, 0.8072], ["H", "4c", 0.0651, 0.2372, 0.9951], ["H", "4c", 0.0721, 0.638, 0.9074], ["H", "4c", 0.1041, 0.6515, 0.6734], ["H", "4c", 0.1256, 0.2085, 0.3532], ["H", "4c", 0.1768, 0.2886, 0.0845], ["H", "4c", 0.1543, 0.5351, 0.2584], ["H", "4c", 0.1658, 0.8755, 0.494], ["H", "4c", 0.1634, 0.2056, 0.8774], ["H", "4c", 0.182, 0.6958, 0.869], ["H", "4c", 0.2023, 0.8061, 0.1902], ["H", "4c", 0.2104, 0.9393, 0.0995], ["H", "4c", 0.225, 0.171, 0.5943], ["H", "4c", 0.2415, 0.4329, 0.2732], ["H", "4c", 0.251, 0.0489, 0.8737], ["O", "4c", 0.0218, 0.1049, 0.2617], ["O", "4c", 0.0654, 0.7225, 0.3105], ["O", "4c", 0.0723, 0.7963, 0.8028], ["O", "4c", 0.1222, 0.4295, 0.8113], ["O", "4c", 0.1529, 0.3608, 0.5332], ["O", "4c", 0.1581, 0.1225, 0.121]], "relaxed_in": "r²SCAN+rVV10", "starting_structure": "a measured one from the Crystallography Open Database"}, "values": {"sites": {"C1": {"Vzz_1e21_V_per_m2": -3.95, "asymmetry": 0.23}, "C2": {"Vzz_1e21_V_per_m2": -3.34, "asymmetry": 0.81}, "C3": {"Vzz_1e21_V_per_m2": 4.9, "asymmetry": 0.06}, "C4": {"Vzz_1e21_V_per_m2": -0.79, "asymmetry": 0.13}, "C5": {"Vzz_1e21_V_per_m2": 4.79, "asymmetry": 0.06}, "C6": {"Vzz_1e21_V_per_m2": -4.26, "asymmetry": 0.83}, "C7": {"Vzz_1e21_V_per_m2": 4.12, "asymmetry": 0.03}, "C8": {"Vzz_1e21_V_per_m2": -1.03, "asymmetry": 0.61}, "C9": {"Vzz_1e21_V_per_m2": 1.65, "asymmetry": 0.99}, "C10": {"Vzz_1e21_V_per_m2": -3.78, "asymmetry": 0.92}, "C11": {"Vzz_1e21_V_per_m2": 3.1, "asymmetry": 0.29}, "C12": {"Vzz_1e21_V_per_m2": -1.16, "asymmetry": 0.85}, "C13": {"Vzz_1e21_V_per_m2": 0.67, "asymmetry": 0.48}, "H1": {"Vzz_1e21_V_per_m2": 2.84, "asymmetry": 0.09, "isotope": "2H", "quadrupole_coupling_size_MHz": 0.196, "highest_NQR_line_MHz": 0.152}, "H2": {"Vzz_1e21_V_per_m2": 2.77, "asymmetry": 0.09, "isotope": "2H", "quadrupole_coupling_size_MHz": 0.191, "highest_NQR_line_MHz": 0.148}, "H3": {"Vzz_1e21_V_per_m2": 2.76, "asymmetry": 0.08, "isotope": "2H", "quadrupole_coupling_size_MHz": 0.191, "highest_NQR_line_MHz": 0.147}, "H4": {"Vzz_1e21_V_per_m2": 2.82, "asymmetry": 0.08, "isotope": "2H", "quadrupole_coupling_size_MHz": 0.195, "highest_NQR_line_MHz": 0.15}, "H5": {"Vzz_1e21_V_per_m2": 2.8, "asymmetry": 0.09, "isotope": "2H", "quadrupole_coupling_size_MHz": 0.193, "highest_NQR_line_MHz": 0.149}, "H6": {"Vzz_1e21_V_per_m2": 2.77, "asymmetry": 0.09, "isotope": "2H", "quadrupole_coupling_size_MHz": 0.192, "highest_NQR_line_MHz": 0.148}, "H7": {"Vzz_1e21_V_per_m2": 2.71, "asymmetry": 0.09, "isotope": "2H", "quadrupole_coupling_size_MHz": 0.187, "highest_NQR_line_MHz": 0.145}, "H8": {"Vzz_1e21_V_per_m2": 2.5, "asymmetry": 0.01, "isotope": "2H", "quadrupole_coupling_size_MHz": 0.172, "highest_NQR_line_MHz": 0.13}, "H9": {"Vzz_1e21_V_per_m2": 2.68, "asymmetry": 0.08, "isotope": "2H", "quadrupole_coupling_size_MHz": 0.186, "highest_NQR_line_MHz": 0.143}, "H10": {"Vzz_1e21_V_per_m2": 2.79, "asymmetry": 0.03, "isotope": "2H", "quadrupole_coupling_size_MHz": 0.193, "highest_NQR_line_MHz": 0.146}, "H11": {"Vzz_1e21_V_per_m2": 2.68, "asymmetry": 0.0, "isotope": "2H", "quadrupole_coupling_size_MHz": 0.185, "highest_NQR_line_MHz": 0.139}, "H12": {"Vzz_1e21_V_per_m2": 2.79, "asymmetry": 0.1, "isotope": "2H", "quadrupole_coupling_size_MHz": 0.193, "highest_NQR_line_MHz": 0.149}, "H13": {"Vzz_1e21_V_per_m2": 2.84, "asymmetry": 0.08, "isotope": "2H", "quadrupole_coupling_size_MHz": 0.196, "highest_NQR_line_MHz": 0.151}, "H14": {"Vzz_1e21_V_per_m2": 2.69, "asymmetry": 0.04, "isotope": "2H", "quadrupole_coupling_size_MHz": 0.186, "highest_NQR_line_MHz": 0.141}, "H15": {"Vzz_1e21_V_per_m2": 2.78, "asymmetry": 0.04, "isotope": "2H", "quadrupole_coupling_size_MHz": 0.192, "highest_NQR_line_MHz": 0.146}, "H16": {"Vzz_1e21_V_per_m2": 2.79, "asymmetry": 0.08, "isotope": "2H", "quadrupole_coupling_size_MHz": 0.192, "highest_NQR_line_MHz": 0.148}, "H17": {"Vzz_1e21_V_per_m2": 2.85, "asymmetry": 0.05, "isotope": "2H", "quadrupole_coupling_size_MHz": 0.197, "highest_NQR_line_MHz": 0.15}, "H18": {"Vzz_1e21_V_per_m2": 2.75, "asymmetry": 0.04, "isotope": "2H", "quadrupole_coupling_size_MHz": 0.19, "highest_NQR_line_MHz": 0.144}, "O1": {"Vzz_1e21_V_per_m2": 15.5, "asymmetry": 0.53, "Vzz_axis": "at 30° to its shortest bond (to C)", "isotope": "17O", "quadrupole_coupling_size_MHz": 9.58, "highest_NQR_line_MHz": 2.74}, "O2": {"Vzz_1e21_V_per_m2": -14.6, "asymmetry": 0.09, "Vzz_axis": "at 89° to its shortest bond (to C)", "isotope": "17O", "quadrupole_coupling_size_MHz": 9.01, "highest_NQR_line_MHz": 2.7}, "O3": {"Vzz_1e21_V_per_m2": 16.0, "asymmetry": 0.48, "Vzz_axis": "at 35° to its shortest bond (to C)", "isotope": "17O", "quadrupole_coupling_size_MHz": 9.92, "highest_NQR_line_MHz": 2.86}, "O4": {"Vzz_1e21_V_per_m2": 15.4, "asymmetry": 0.37, "Vzz_axis": "at 35° to its shortest bond (to C)", "isotope": "17O", "quadrupole_coupling_size_MHz": 9.53, "highest_NQR_line_MHz": 2.79}, "O5": {"Vzz_1e21_V_per_m2": -14.7, "asymmetry": 0.03, "Vzz_axis": "at 89° to its shortest bond (to C)", "isotope": "17O", "quadrupole_coupling_size_MHz": 9.09, "highest_NQR_line_MHz": 2.73}, "O6": {"Vzz_1e21_V_per_m2": 17.7, "asymmetry": 0.98, "isotope": "17O", "quadrupole_coupling_size_MHz": 10.9, "highest_NQR_line_MHz": 2.9}}}, "ground_state": {"method": "r²SCAN+rVV10", "program": "dft", "energy_above_hull_meV_per_atom": 223, "magnetic_order": "none"}, "notes_on_the_results": {"notes": ["By Löwdin's projections, O1's p orbital along the axis of Vzz holds 1.27 electrons, and the two across it 1.71 each on average; O3's p orbital along the axis of Vzz holds 1.27 electrons, and the two across it 1.72 each on average; O6's p orbital along the axis of Vzz holds 1.25 electrons, and the two across it 1.74 each on average. These counts move charge from anions to cations, so they compare only between sites with like neighbours, and to about 0.03 electron. In our tests such counts followed large changes of a gradient, but not always those of about 10%.", "Where the asymmetry is near 1, Vzz's sign and axis say little.", "The remaining notes are on the crystal's structure and ground state.", "Its volume ends 6% smaller than in the measured structure from which it began. The calculation leaves out thermal and zero-point expansion."]}, "run_times": {"this_property": ["r²SCAN+rVV10 single point with electric field gradients (74 atoms, 64 k-points): 40 s on 16 vCPUs (Intel Xeon).", "r²SCAN+rVV10 single point (74 atoms, 64 k-points): 75 s on 16 vCPUs (Intel Xeon).", "Together these used 31 vCPU-minutes."]}}